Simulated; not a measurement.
{"formula": "Dy2Mn3Cu9P7", "space_group": "P-6", "property": "magnetic moments under pressure", "method": {"name": "r²SCAN, from cells of slightly less and more volume with the shape and atoms relaxed, at 0 K", "program": "our DFT code", "known_error": "In our tests of r²SCAN on three strongly magnetic metals, the net moment's fall with pressure was within 12% of the measured one in two of them, but three times too small in YFe₂, and in 29 crystals whose d ln m/d ln V was 1 or more, another meta-GGA found no magnetic order in half, and typically differed by a factor of two in the rest; none of those tests used our PAW files with 4f in the core."}, "notes": ["The remaining notes are on the crystal's structure and ground state.", "Dy is calculated as trivalent, with its 4f electrons held in the core, so their moment and levels are left out. Its PAW file is pslibrary's, regenerated with an added f projector that was set by agreement with VASP.", "r²SCAN can give a metal moments that are too large, or that the real one lacks, and can choose the wrong order."], "caution": "The crystal's structure or ground state is in some doubt; see the notes after the results.", "values": {"log_moment_slope_with_log_volume": 0.44, "hydrostatic_bulk_modulus_GPa": 119}, "structure": {"cell": {"a": 9.527, "c": 3.768}, "sites": [["Dy", "1a", 0, 0, 0], ["Dy", "1d", "1/3", "2/3", 0.5], ["Mn", "3j", 0.4458, 0.2048, 0], ["Cu", "3j", 0.0966, 0.7227, 0], ["Cu", "3k", 0.0456, 0.2861, 0.5], ["Cu", "3k", 0.4997, 0.4489, 0.5], ["P", "1f", "2/3", "1/3", 0.5], ["P", "3j", 0.0835, 0.461, 0], ["P", "3k", 0.2461, 0.2048, 0.5]], "relaxed_in": "r²SCAN", "starting_structure": "a measured one from the Crystallography Open Database"}, "ground_state": {"method": "r²SCAN", "program": "our DFT code", "energy_above_hull_meV_per_atom": 0, "magnetic_order_without_4f_moments": "antiferromagnetic", "kind_of_order_is_decided_in_this_method": false}, "notes_on_the_results": {"notes": ["With 2% less and more volume (steps of 0.02 in ln V), and the shape and atoms relaxed, in the same magnetic order, the pressure changes by +2.48 and −2.28 GPa, which is a bulk modulus of 119 GPa. Each 1% of volume changes a by 0.34% and c by 0.32%.", "The integral of the spin density's size, which is 0.66 μB per atom, changes by −0.93% when squeezed and by +0.84% when stretched, so d ln m/d ln V is 0.44.", "The remaining notes are on the crystal's structure and ground state.", "The magnetic order is undecided, since the lowest states are too close to rank with confidence.", "A non-collinear magnetic order, of which none was calculated, is likely to be lower.", "In its magnetic order, a distortion shifts atoms by up to 0.03 Å, which is averaged out in the structure that is given.", "The ground state's bands, in r²SCAN, touch or overlap only slightly, and that functional can close a real gap."]}, "run_times": {"this_property": ["Our DFT code, r²SCAN relaxation in a fixed cell, 7 runs (42 atoms, 195 k-points, spin-polarised): from 8.5 min (1 step) to 22 min (4 steps) on 16 vCPUs (Intel Xeon), summing to 99 min."]}}